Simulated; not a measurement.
{"step": "IrF* → Ir* + F*", "face": "Ir(211)", "about": "Part of a network of reactions for the thermal atomic layer deposition of Ir on itself. The slab was cut from the crystal at rev-vdW-DF2's lattice (a = 3.859 Å), and is 8.5 Å thick, with its lowest 50% of atoms held. It has (111) terraces three atoms wide, between (100) steps. In rev-vdW-DF2's tests of this slab with Cl, CO and an adatom, a finer k-mesh than the energies' moved an energy of adsorption by up to 0.008 eV (0.4%), a wider cell (where the site was the same) by 0.009 eV (0.5%), and more held layers by 0.02 eV (1.2%), where the percentages are of those energies' mean size.", "method": "Plane-wave PAW DFT in our DFT code. rev-vdW-DF2 made the structures and vibrations, from starts that learned potentials proposed, and r²SCAN+rVV10, optB88-vdW and RPBE are single points on those structures. optB88-vdW is close kin to rev-vdW-DF2, so their agreement shows little, and RPBE has no dispersion, so it binds large fragments too weakly. A star marks what is adsorbed. Each fragment is alone in its cell on a clean face, where a film that grows is crowded and rough. Energies are electronic, with no zero-point energy unless they say so. The slab is Ir72, with its lowest 36 atoms held, in a cell of 1.09 nm² by 25 Å, with a dipole correction. Its k-mesh is 2×2 shifted for structures and 3×3 shifted for energies, which are extrapolated from a Gaussian smearing of 0.2 eV. Each energy had a search for lower electronic states. rev-vdW-DF2's also tested for a magnet, and the other methods have spin only where it found one. Wavenumbers are with the slab held still, so by the reduced mass the stretch of a bond to one of its atoms is too low, by up to about half where that atom is much the lighter. Reactants and products are each at their lowest found, and apart, from runs that aren't among those timed here. Atoms count as bonded within 1.22 times the sum of their covalent radii plus 0.1 Å, and hollows of different stacking aren't told apart.", "search": "The learned potential PET-MAD began 18 scans and 40 guesses with the bonds half made, and refined the lowest, which it also tried at 24 other places. Another learned potential climbed from 32 copies of the lowest tops. DFT tried 1 of the lowest paths, and a lower one may exist. Moves between sites and conformers are taken to be faster than the step. One calculator jumped between all these structures, which is the likely cause of any warning on its trajectory's energy.", "known_errors": ["Against 15 barriers of small molecules on Ru, Rh, Ir and NiAl, derived from measurements (three are those of functionals that match molecular beams, one of them RPBE), the mean absolute error was 0.41 eV (46% of the mean size) in rev-vdW-DF2, 0.50 (55%) in r²SCAN+rVV10, 0.35 (39%) in optB88-vdW and 0.16 (18%) in RPBE. On average rev-vdW-DF2 put the 7 from the gas 0.56 eV (77%) too low, the 5 splittings on the surface 0.29 eV (31%) too low and the 3 recombinations 0.28 eV (22%) too high. In rev-vdW-DF2, 29 differences between them of over 0.2 eV (0.87 on average) were 58% off, and 86% had the right sign. So rev-vdW-DF2 missed our pass mark (0.2 eV and 25%, with differences under 50% off and 85% right in sign). RPBE met it. Trends between faces are barely tested. No measured case had a halogen, a precursor or a large ligand, or was on Mo or a silicide.", "In all 26 whole reactions that were checked against tabulated enthalpies (of metal halides, carbonyls and RuO₄), all four methods put the way from the gaseous precursor to the film too far uphill, by a mean 1.6 to 1.9 eV a molecule (47% to 57% of the mean size). Their spread doesn't show this error, and how it's shared among the steps is unknown.", "A random 162 steps were searched again on PET-MAD alone, about three times as hard and from another seed. In rev-vdW-DF2 its top was over 0.1 eV lower (about 14% of a typical barrier) in 24, and that much higher in 11. Only 10 of the lower ones were converged saddles that lead to the products, and those were at most 0.5 eV lower.", "As a test of the program alone, VASP made r²SCAN+rVV10 single points on the same structures for 1099 steps of smaller fragments without spin. Its barriers differed from our DFT code's by a mean 0.004 eV (0.6% of their mean size), and by at most 0.03."], "outcome": "The top is a saddle that was converged on DFT's forces, with a negative curvature along its mode. DFT relaxations from its two sides gave the structures before and after it. Those could stop at 0.05 eV/Å, so either may be a shelf and no true minimum.", "top_above_the_reactants_eV": {"rev-vdW-DF2": 0.82, "r²SCAN+rVV10": 0.81, "optB88-vdW": 0.8, "RPBE": 0.88, "range": "0.08 eV, 10% of their mean size (0.02 eV without RPBE)"}, "reaction_energy_eV": {"rev-vdW-DF2": 0.41, "r²SCAN+rVV10": 0.34, "optB88-vdW": 0.38, "RPBE": 0.52, "range": "0.18 eV, 44% of their mean size (0.07 eV without RPBE)", "signs": "agree"}, "rates": {"about": "By transition-state theory, at kT/h over the highest in free energy of the top and the two sides, with no tunnelling, diffusion or count of equivalent paths. Where two fragments meet, a constant is per site, and is to be multiplied by both coverages. The adsorbate's atoms vibrate harmonically on a rigid slab, with imaginary modes and those under 50 cm⁻¹ raised to that, which understates the entropy of what is loosely bound.", "°C": [200, 300, 400], "forward": {"rev-vdW-DF2_zero_point_change_to_the_top_eV": -0.01, "rev-vdW-DF2_prefactor_over_the_top_at_300_°C_per_s": "2.5e+12", "log10_rate_constant_per_s": {"rev-vdW-DF2": [3.8, 5.3, 6.3], "r²SCAN+rVV10": [3.8, 5.4, 6.4], "optB88-vdW": [4.0, 5.5, 6.5], "RPBE": [3.1, 4.7, 5.9], "range": [0.9, 0.8, 0.6], "range_without_RPBE": [0.2, 0.2, 0.2]}}, "backward": {"rev-vdW-DF2_zero_point_change_to_the_top_eV": -0.01, "rev-vdW-DF2_prefactor_over_the_top_at_300_°C_per_s": "5.5e+12", "log10_rate_constant_per_s": {"rev-vdW-DF2": [8.4, 9.2, 9.7], "r²SCAN+rVV10": [7.8, 8.7, 9.3], "optB88-vdW": [8.4, 9.2, 9.7], "RPBE": [8.9, 9.6, 10.1], "range": [1.1, 0.9, 0.8], "range_without_RPBE": [0.6, 0.5, 0.4]}}}, "in_rev-vdW-DF2": {"apart": {"IrF*": "Ir to 5 Ir", "Ir*": "Ir to 5 Ir", "F*": "F to 2 Ir"}, "along_the_path": {"before": {"eV_against_the_top_on_the_structures_mesh": -0.82, "parting_Ir1–F2_Å": 1.89, "bonded": "Ir to 5 Ir"}, "top": {"eV_against_the_top_on_the_structures_mesh": 0.0, "parting_Ir1–F2_Å": 2.77, "bonded": "Ir to 5 Ir; F to 1 Ir"}, "after": {"eV_against_the_top_on_the_structures_mesh": -0.01, "parting_Ir1–F2_Å": 3.08, "bonded": "Ir to 5 Ir; F to 1 Ir"}}, "at_the_top": {"bonds_to_the_slab_Å": {"Ir1–Ir(s)": [2.52, 2.56, 2.6, 2.62, 2.72], "F2–Ir(s)": [1.99]}, "bader_charge_e": -0.54, "bader_charges_e": {"Ir1": 0.05, "F2": -0.58}, "work_function_eV": {"clean": 5.53, "with_it": 5.74}, "d_band_centre_of_the_bonded_atoms_when_clean_eV": -2.1, "largest_move_of_a_slab_atom_Å": 0.11, "wavenumbers_cm-1": "57i 75 101 113 151 463", "structure_Å": "Ir1 0.00 0.00 0.73; F2 0.03 -2.44 2.06; Ir(s) -0.96 1.01 -1.37; Ir(s) 1.22 -0.78 -1.38; Ir(s) 1.52 1.80 -0.64; Ir(s) -2.38 -0.76 0.02; Ir(s) -0.23 -2.53 0.08"}}, "run_times": ["a search for a fragment's poses with the learned potential PET-MAD (74 atoms): 228 s on 16 vCPUs (Intel Xeon).", "a search for a step's saddles with the learned potential PET-MAD (74 atoms): 439 s on 16 vCPUs (AMD EPYC).", "rev-vdW-DF2 search for a saddle and its ends in our DFT code, with the learned potential PET-MAD choosing the steps (74 atoms): 960 s on 16 vCPUs (Intel Xeon).", "rev-vdW-DF2 relaxation of a slab in our DFT code (72 atoms): 37 s on 16 vCPUs (AMD EPYC).", "rev-vdW-DF2 single point on a slab in our DFT code, with a search for lower electronic states, 3 runs (72 to 74 atoms): 23 to 509 s each on 16 vCPUs (AMD EPYC).", "r²SCAN+rVV10 single point on a slab in our DFT code, with a search for lower electronic states, 2 runs (72 to 74 atoms): 120 to 503 s each on 16 vCPUs (AMD EPYC, Intel Xeon).", "optB88-vdW single point on a slab in our DFT code, with a search for lower electronic states, 2 runs (72 to 74 atoms): 48 to 62 s each on 16 vCPUs (AMD EPYC).", "RPBE single point on a slab in our DFT code, with a search for lower electronic states, 2 runs (72 to 74 atoms): 37 to 47 s each on 16 vCPUs (AMD EPYC).", "searches for saddles and their ends with a learned potential, and not DFT (74 atoms): 15 s on one shared H100.", "rev-vdW-DF2 force constants of an adsorbate by finite differences in our DFT code (74 atoms): 197 s on 16 vCPUs (AMD EPYC)."]}